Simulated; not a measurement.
{"formula": "TiNi2Rh", "space_group": "P4/mmm", "property": "relaxed structure and formation energy", "method": {"name": "r²SCAN", "program": "dft", "known_error": "On magnetic metals in our tests, it missed measured formation enthalpies by 0.08 eV per atom and volumes by 2% on average. Its competing phases and elements may have used any of our builds. Put on one zero, their energies agreed within 0.13 meV per atom in nine of ten, but about one magnetic run in fifty ended in another state."}, "notes": ["A learned potential took the relaxation's first steps, and DFT finished it. No distortion of lower symmetry was looked for, except any that an order of spins or orbitals brings, so the crystal may be unstable against one.", "The hull is built from a list of measured and predicted phases of these elements, in the same method. Most of those were relaxed by a learned potential and then loosely by DFT, which in a few left the potential's cell as it was.", "In our tests the cohesive energies of 22 transition metals missed by 0.4 eV per atom on average, and a compound carries its elements' errors in proportion.", "The states at the Fermi level are averaged over about 0.1 eV.", "The formation energy is relative to ω-Ti (lower in r²SCAN than its usual form), ferromagnetic fcc Ni and fcc Rh.", "Our list of phases has no other structure of this formula, so none was compared."], "caution": "Some of these results are doubtful; see the notes after them.", "structure": {"cell": {"a": 3.615, "c": 3.774}, "sites": [["Ti", "1a", 0, 0, 0], ["Ni", "2e", 0, 0.5, 0.5], ["Rh", "1c", 0.5, 0.5, 0]], "relaxed_in": "r²SCAN", "before_relaxation": {"source": "a calculated one from the Alexandria database", "space_group": "P4/mmm", "cell": {"a": 3.662, "c": 3.787}, "sites": [["Ti", "1a", 0, 0, 0], ["Ni", "2e", 0, 0.5, 0.5], ["Rh", "1c", 0.5, 0.5, 0]]}}, "values": {"formation_energy_eV_per_atom": -0.556, "energy_above_hull_meV_per_atom": 0, "cohesive_energy_eV_per_atom": 5.41, "band_gap_eV": 0.0, "states_at_fermi_level_per_eV_per_atom": 0.46, "unenhanced_sommerfeld_coefficient_mJ_per_K2_per_mol_of_atoms": 1.09, "density_g_per_cm3": 9.03, "volume_Å3_per_atom": 12.33, "magnetic_order": "ferromagnetic", "kind_of_order_is_decided_in_this_method": true, "net_moment_μB_per_formula_unit": 0.72, "dimensions_of_bonding": 3, "is_polar": false, "nearest_neighbours_Å": {"Ni–Ni": 2.56, "Ti–Rh": 2.56}, "neighbours": {"Ti": "4 Rh at 2.56 Å and 8 Ni at 2.61 Å [cuboctahedron]", "Ni": "4 Ni at 2.56 Å, 4 Ti at 2.61 Å and 4 Rh at 2.61 Å [cuboctahedron]", "Rh": "4 Ti at 2.56 Å and 8 Ni at 2.61 Å [cuboctahedron]"}, "shortest_distances_of_other_pairs_Å": {"Ti–Ti": 3.62, "Rh–Rh": 3.62}, "lowest_mixture_of_other_formulas": [{"formula": "Ti2Ni3Rh3", "space_group": "Pmmm", "share_of_atoms": 0.5, "formation_energy_eV_per_atom": -0.58, "structure_is_from": "Alexandria"}, {"formula": "Ti2Ni5Rh", "space_group": "Pbam", "share_of_atoms": 0.5, "formation_energy_eV_per_atom": -0.506, "structure_is_from": "Alexandria"}], "energy_above_that_mixture_meV_per_atom": -13}, "notes_on_the_results": {"notes": ["The relaxed crystal is itself among the listed phases, one from Alexandria.", "DFT often gives a metal weak moments that the real one lacks, so this one's may not be real."]}, "run_times": {"relaxation_and_ground_state": ["The learned potential PET-OMat, first guess at the structure, which DFT may not use (4 atoms): 8 s on 4 vCPUs (Intel Xeon).", "r²SCAN single point, 12 runs: from 5 s (4 atoms, 864 k-points, light settings) to 27 s (8 atoms, 432 k-points, spin-polarised, light settings) on 4 vCPUs (AMD EPYC), summing to 2.5 min.", "r²SCAN single point (8 atoms, 432 k-points, spin-polarised, light settings): 11 s on 16 vCPUs (AMD EPYC).", "r²SCAN relaxation, 2 runs (4 atoms): 10 s (700 k-points, 6 steps) and 15 s (686 k-points, spin-polarised, 5 steps) on 4 vCPUs (AMD EPYC).", "r²SCAN relaxation, 2 runs (4 atoms, 4,056 k-points): 11 s (4 steps) and 18 s (spin-polarised, 5 steps) on 16 vCPUs (AMD EPYC).", "r²SCAN single point (4 atoms, 864 k-points, spin-polarised, light settings): 35 s on 4 vCPUs (AMD EPYC).", "r²SCAN single point with band energies (4 atoms, 4,056 k-points, bands at 370 k-points, spin-polarised): 12 s on 16 vCPUs (AMD EPYC).", "Together these used 28 vCPU-minutes."]}}